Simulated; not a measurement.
{"material": "amorphous Sb₃₅As₂₉S₃₆", "family": "infrared chalcogenide glasses", "design": {"base": "S", "second": "As", "second_percent": 29, "third": "Sb", "third_percent": 35, "fourth": null, "fourth_percent": 0}, "nominal_atomic_percent": {"As": 29.0, "S": 36.0, "Sb": 35.0}, "method": "One cell of this glass, which learned potentials quenched from the melt and DFT then relaxed. One cell's values scatter about the glass's. The melts were cooled under a load, which was chosen to bring six trial glasses near their measured densities. So fast a quench leaves more disorder than a real glass has, and the composition may really crystallise or unmix. VASP then calculated the cells in r²SCAN+rVV10 at one k-point, without spin. A learned potential proposes how the ions follow a strain or a field, and directions in which it slides are pinned. That can leave one cell's modulus a fifth too high. The moduli are Voigt's averages, an upper bound. Neighbours are counted within 0.4 Å of the sum of their covalent radii but not across four-membered rings, and their means are over the atoms. The mean bond length averages each kind of bond's median. The formation energy is from the elements' crystals and molecules, with no correction. The electrons' responses are plain r²SCAN's. The spectrum is of independent electrons on a finer mesh, with the empty bands raised by HSE06's shift. Tauc's line is fitted where α is 100,000 to 400,000 per cm. The index is at 1550 nm, from that spectrum alone. The index leaves out the defects' absorption, below the Tauc gap or under 0.25 eV in r²SCAN. A nearly gapless cell's index can be a fifth from the others'.", "check_against_measurements": {"summary": "Against measurements on chalcogenide films and glasses, this method's mean error, and its root-mean-square error in a change, were: density 3% low and 4% (32 cases, and 1 with no value); Young's modulus 14% low and 20% (32 cases); index 7% high and 11% (18 cases); dielectric constant κ 4% high and 24% (8 cases, and 2 with no value); Tauc gap 22% low and 29% (27 cases). Over amorphous materials of all sorts, they were 1% high and 2% for 50 bond lengths, and 1% high and 13% for 53 coordination numbers. Between like materials the Tauc gap did no better than predicting no change. There were too few cases to judge dielectric constant κ. No formation energy or thermal conductivity was compared.", "properties": {"density": {"bar": "met", "least_change_taken_as_resolved": "10%"}, "Young's modulus": {"bar": "missed, with an error in a change of 20%, against a bar of 13% and 44% for predicting no change", "least_change_taken_as_resolved": "22%"}, "refractive index": {"bar": "missed, with an error in a change of 11%, against a bar of 3.5% and 22% for predicting no change", "least_change_taken_as_resolved": "13%"}, "mean bond length": {"bar": "missed, with an error in a change of 2.7% among films, against a bar of 2% and 22% for predicting no change", "least_change_taken_as_resolved": "4%"}, "mean coordination number": {"bar": "missed, with an error in a change of 13% (15% among films), against a bar of 10% and 69% for predicting no change", "least_change_taken_as_resolved": "17%"}}, "failed": {"Tauc gap, between like materials": "an error in a change of 29%, against a bar of 9% and 24% for predicting no change"}}, "atoms_in_the_cell": {"As": 29, "S": 36, "Sb": 35}, "density_g_per_cm3": 4.594, "youngs_modulus_gpa": 28.108, "mean_coordination": 2.66, "mean_bond_length_angstrom": 2.538, "formation_energy_ev_per_atom": -0.061, "bulk_modulus_gpa": 21.253, "shear_modulus_gpa": 10.983, "failures": [], "structure_from_the_learned_potential": {"cubic_cell_side_angstrom": 13.931, "positions_angstrom": {"As": [[8.468, 1.433, 7.317], [5.872, 13.267, 0.97], [0.88, 8.771, 7.6], [0.223, 7.239, 11.625], [6.037, 1.007, 7.609], [8.262, 13.765, 5.43], [10.018, 5.732, 10.849], [4.538, 6.603, 4.03], [1.19, 11.105, 10.071], [11.561, 10.756, 1.015], [6.506, 3.584, 4.661], [1.549, 5.514, 6.015], [3.333, 11.096, 0.199], [3.426, 4.095, 6.799], [5.39, 5.326, 5.961], [7.314, 0.866, 2.267], [2.111, 9.08, 3.903], [2.768, 7.288, 7.209], [11.464, 1.713, 4.571], [0.115, 8.923, 5.293], [9.151, 11.02, 1.758], [1.415, 12.528, 6.548], [3.949, 8.538, 5.429], [8.738, 3.383, 5.818], [2.476, 13.215, 13.233], [10.459, 13.408, 4.385], [2.365, 10.72, 7.929], [2.168, 6.129, 3.71], [8.467, 11.834, 6.966]], "S": [[1.84, 0.819, 9.886], [1.359, 10.05, 13.637], [13.452, 3.669, 10.431], [0.426, 11.903, 2.398], [13.772, 1.83, 7.242], [10.574, 2.644, 2.695], [3.081, 2.319, 5.488], [7.947, 7.627, 8.834], [7.421, 2.568, 0.749], [11.691, 6.087, 3.88], [6.467, 12.349, 11.023], [5.003, 11.852, 5.541], [5.388, 9.57, 2.485], [2.964, 0.502, 2.597], [12.015, 10.728, 7.679], [0.264, 3.348, 3.699], [1.575, 4.213, 0.191], [4.93, 9.424, 9.457], [8.328, 10.939, 13.59], [12.13, 0.481, 11.439], [3.392, 7.274, 0.106], [7.79, 7.148, 3.945], [6.082, 6.775, 11.764], [12.129, 10.706, 11.107], [5.475, 1.768, 11.587], [13.324, 1.147, 1.117], [9.085, 1.989, 10.752], [10.063, 5.262, 0.583], [6.481, 4.033, 9.237], [10.307, 9.538, 4.7], [6.348, 5.8, 1.126], [12.329, 4.611, 6.748], [8.734, 4.957, 7.43], [11.39, 6.807, 9.43], [12.566, 9.216, 2.315], [3.153, 4.854, 10.643]], "Sb": [[7.291, 3.483, 11.517], [1.01, 6.615, 0.247], [12.06, 4.547, 1.98], [9.77, 13.668, 1.79], [4.011, 1.159, 0.452], [0.034, 13.661, 8.533], [1.005, 5.593, 9.679], [2.841, 11.823, 2.81], [2.265, 9.069, 11.528], [10.698, 6.41, 7.069], [11.87, 9.068, 12.923], [7.662, 13.273, 12.917], [8.021, 9.204, 5.541], [2.417, 3.673, 2.538], [8.183, 4.462, 2.195], [5.26, 1.203, 5.037], [4.352, 5.327, 12.91], [11.948, 4.594, 12.347], [5.916, 12.227, 7.827], [13.113, 11.417, 5.561], [3.153, 12.825, 10.647], [13.857, 0.895, 3.519], [11.941, 2.921, 8.424], [6.739, 11.193, 3.81], [7.23, 8.071, 1.719], [10.482, 7.96, 2.807], [10.614, 1.952, 12.722], [6.081, 9.882, 11.588], [5.604, 7.009, 9.323], [13.739, 12.836, 0.174], [10.505, 12.523, 10.962], [8.622, 9.442, 10.334], [4.462, 2.607, 9.421], [9.307, 7.752, 12.522], [10.821, 12.82, 8.058]]}}, "structure_relaxed_by_dft": {"cubic_cell_side_angstrom": 13.998, "positions_angstrom": {"As": [[8.528, 1.296, 7.243], [5.845, 13.271, 0.75], [0.739, 8.762, 7.806], [0.194, 7.379, 11.726], [6.096, 0.96, 7.524], [8.269, 13.654, 5.398], [10.103, 5.793, 10.934], [4.442, 6.762, 4.121], [1.263, 11.183, 10.136], [11.597, 10.824, 1.128], [6.578, 3.628, 4.724], [1.603, 5.485, 6.214], [3.298, 11.348, 0.015], [3.526, 4.076, 6.864], [5.416, 5.38, 5.948], [7.231, 0.78, 2.164], [2.28, 9.924, 4.876], [2.712, 7.296, 7.48], [11.478, 1.598, 4.624], [0.185, 8.764, 5.428], [9.109, 11.098, 1.649], [1.112, 12.499, 6.593], [4.063, 8.533, 5.788], [8.835, 3.332, 5.837], [2.347, 13.455, 13.107], [10.489, 13.345, 4.321], [2.285, 10.726, 7.818], [2.081, 6.254, 3.897], [8.366, 11.789, 7.06]], "S": [[2.959, 0.429, 9.302], [1.39, 10.124, 13.693], [13.5, 3.716, 10.588], [0.464, 11.971, 2.438], [0.019, 1.861, 7.452], [10.529, 2.601, 2.812], [3.121, 2.402, 5.421], [8.05, 7.51, 8.872], [7.317, 2.539, 0.743], [11.647, 6.18, 3.906], [6.866, 12.312, 10.734], [4.823, 11.92, 5.35], [5.247, 9.53, 2.458], [2.983, 0.613, 2.435], [11.87, 10.669, 7.706], [0.186, 3.4, 3.787], [1.494, 4.396, 0.286], [5.06, 9.391, 9.424], [8.524, 11.144, 13.474], [12.29, 0.546, 11.7], [3.435, 7.338, 0.013], [7.833, 7.064, 3.792], [6.067, 6.809, 11.831], [12.163, 10.837, 11.167], [5.7, 1.622, 11.591], [13.336, 1.184, 1.162], [9.29, 2.096, 10.839], [10.002, 5.226, 0.618], [6.654, 4.108, 9.419], [10.152, 9.577, 4.744], [6.127, 5.758, 1.185], [12.444, 4.643, 6.811], [8.845, 4.8, 7.532], [11.49, 6.831, 9.491], [12.535, 9.232, 2.388], [3.095, 4.815, 10.727]], "Sb": [[7.397, 3.502, 11.619], [1.05, 6.822, 0.315], [11.951, 4.548, 2.072], [9.731, 13.728, 1.757], [4.039, 1.207, 0.265], [0.037, 13.688, 8.734], [0.97, 5.675, 9.824], [2.914, 12.066, 2.603], [2.265, 9.127, 11.549], [10.743, 6.37, 7.135], [11.953, 9.236, 13.017], [7.643, 13.449, 12.742], [7.843, 9.474, 5.656], [2.342, 3.882, 2.649], [8.032, 4.521, 2.243], [5.269, 1.279, 4.983], [4.301, 5.308, 12.905], [12.018, 4.664, 12.459], [5.763, 12.196, 7.627], [12.999, 11.178, 5.566], [3.417, 12.592, 10.798], [13.928, 0.935, 3.546], [12.126, 2.933, 8.503], [6.6, 11.226, 3.689], [7.092, 8.032, 1.674], [10.353, 8.007, 2.829], [10.699, 2.04, 12.875], [6.236, 9.958, 11.509], [5.68, 6.915, 9.381], [13.758, 12.927, 0.236], [10.646, 12.748, 10.986], [8.773, 9.386, 10.271], [4.622, 2.408, 9.446], [9.435, 7.826, 12.586], [11.279, 13.003, 8.133]]}}, "run_times": ["melt and quench on a learned NEP in LAMMPS, and an anneal on PET-MAD-S 1.6, 6 runs (100 atoms): 898 to 1,135 s each on 4 vCPUs (AMD EPYC).", "r²SCAN+rVV10 relaxation in VASP, 6 runs (100 atoms): 338 to 1,212 s each on 16 vCPUs (AMD EPYC, Intel Xeon).", "r²SCAN response to a field in VASP, 3 runs (100 atoms): 1,025 to 2,608 s each on 16 vCPUs (Intel Xeon).", "r²SCAN+rVV10 force constants in VASP, 2 runs (100 atoms): 380 to 629 s each on 16 vCPUs (AMD EPYC, Intel Xeon).", "r²SCAN+rVV10 elastic constants in VASP, 6 runs (100 atoms): 664 to 1,298 s each on 16 vCPUs (AMD EPYC).", "HSE06 levels in VASP, 4 runs (100 atoms): 133 to 241 s each on 16 vCPUs (AMD EPYC, Intel Xeon).", "r²SCAN optical spectrum in VASP, 4 runs (100 atoms): 347 to 428 s each on 16 vCPUs (AMD EPYC, Intel Xeon).", "r²SCAN response to a field in VASP, with no result: 99 s on 16 vCPUs (AMD EPYC)."]}